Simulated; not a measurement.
{"formula": "Cr2O3", "space_group": "R-3c", "property": "relaxed structure and ground state", "method": {"name": "revPBE", "program": "dft", "in_general": "The crystal is relaxed with density functional theory in a plane-wave PAW code, using revPBE, a GGA functional, with spin. DFT starts from a learned potential's guess (PET-MAD or PET-OMat) where that lies near the starting structure, and from the starting structure too where the guess goes far. A few collinear magnetic orders are tried wherever a moment survives, and the relaxation keeps the starting symmetry unless such an order lowers it. All this is at 0 K, for perfectly ordered crystals, without zero-point energy, spin–orbit coupling, a Hubbard U or long-range dispersion forces."}, "values": {"volume_Å3_per_atom": 9.94, "density_g_per_cm3": 5.08, "formation_energy_eV_per_atom": -1.847, "band_gap_eV": 1.63, "least_direct_gap_eV": 1.66, "magnetic_order": "antiferromagnetic", "net_spin_moment_μB_per_formula_unit": 0.0, "largest_atomic_spin_moment_μB": 2.28}, "structure": {"cell": {"a": 4.983, "c": 13.867}, "sites": [["Cr", "12c", 0, 0, 0.1543], ["O", "18e", 0.3098, 0, 0.25]], "relaxed_in": "revPBE", "starting_structure": "a measured one from the Crystallography Open Database", "before_relaxation": {"space_group": "R-3c", "cell": {"a": 4.957, "c": 13.592}, "sites": [["Cr", "12c", 0, 0, 0.1525], ["O", "18e", 0.3057, 0, 0.25]]}}, "measured": ["Measured at an unlisted temperature: a = 4.957 Å and c = 13.592 Å (Sawada, Materials Research Bulletin, 1994; COD 9015000). The relaxed volume is 3.1% larger. In the measured cell, the relaxed fractional coordinates put every atom within 0.03 Å of its measured place."], "notes_on_the_results": {"notes": ["Relaxed Cr₂O₃: space group R-3c, 10 atoms in the primitive cell, 9.94 Å³ per atom, 5.08 g/cm³", "Neighbours: Cr has 6 O (3 at 1.98 and 3 at 2.04 Å) [CrO₆ octahedron, angles 82 to 98°]. O has 4 Cr (2 at 1.98 and 2 at 2.04 Å). The shortest Cr–Cr distance is 2.65 Å.", "Formation energy: −1.847 eV per atom, from antiferromagnetic bcc Cr (space group Im-3m) and O₂ molecules.", "Magnetism: antiferromagnetic, with no net moment. Spins are opposed in all of the Cr–Cr pairs at 2.65 Å and in all at 2.90 Å. The spins form alternating (012) layers, 1.4 to 2.3 Å apart. The moments within atomic spheres, whose radii are about 0.4 of each atom's shortest bond and so grow with it, are Cr ±2.28 μB.", "This is the lowest state found from 12 collinear starts. On the structure relaxed from parallel spins, rougher runs with fewer k-points give the states these energies in meV per Cr, by the share of Cr–Cr pairs that are opposed: this order (all at 2.74 Å, all at 2.96 Å and none at 3.71 Å), −74; all at 2.74 Å, 2/3 at 2.96 Å and 1/3 at 3.71 Å, −49; all at 2.74 Å, half at 2.96 Å and half at 3.71 Å, −35; none at 2.74 Å, all at 2.96 Å and all at 3.71 Å, −25; parallel, 0. With each relaxed and with the full k-points, this state lies 101 meV per Cr below parallel spins. The list leaves out further states, from −22 up.", "Band gap (revPBE): 1.63 eV, indirect, from a point near k = (0.21, 0.21, 0) to a point near k = (0, 0.36, 0.64). The least direct gap is 1.66 eV, at a point near k = (0, 0.37, 0.76). Here k is in the reciprocal axes of the conventional cell."]}, "run_times": {"this_calculation": ["revPBE single point, 15 runs: from 1 s (10 atoms, 4×4×4 k-mesh, light settings) to 33 s (20 atoms, 32 k-points, spin-polarised, light settings) on 4 vCPUs (Intel Xeon), summing to 1.7 min.", "revPBE relaxation, 2 runs (10 atoms, 108 k-points, spin-polarised, 6 steps): 15 to 24 s each on 4 vCPUs (Intel Xeon).", "revPBE relaxation (20 atoms, 48 k-points, spin-polarised, 7 steps): 17 s on 16 vCPUs (Intel Xeon).", "revPBE single point with band energies, 2 runs (10 atoms, 432 k-points, spin-polarised): 20 s (bands at 42 k-points) and 29 s (bands at 92 k-points) on 4 vCPUs (Intel Xeon).", "Together these used 17 vCPU-minutes."]}}